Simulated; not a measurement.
{"formula": "Ca2CuRhO6", "space_group": "P2_1/c", "property": "plasma frequency and Fermi velocity", "method": {"name": "r²SCAN", "program": "The DFT code and BoltzTraP2 26.3.1", "known_error": "In our tests on 28 metals, its plasma frequencies missed the measured ones by 13% in the median and were mostly too high, most of all in the magnets Fe and FeSn, at 1.7 and 2.6 times the measured."}, "notes": ["BoltzTraP2 interpolated the bands from 704 irreducible k-points. The sums over the Fermi surface are at 300 K, without spin–orbit coupling. The plasma frequency is Drude's, unscreened. All electrons are taken to have one mean free path λ, which isn't calculated. Correlations that make electrons heavier are left out.", "These are the figures of the magnetic order that is given, and can change much with that order.", "The remaining notes are on the crystal's structure and ground state.", "Without a U, r²SCAN can turn an insulating oxide or halide with moments into a metal.", "r²SCAN can give a metal moments that are too large, or that the real one lacks, and can choose the wrong order."], "caution": "The crystal's structure or ground state is in some doubt; see the notes after the results.", "structure": {"cell": {"a": 5.316, "b": 5.522, "c": 9.244, "beta": 124.95}, "sites": [["Ca", "4e", 0.2343, 0.0603, 0.7489], ["Cu", "2a", 0, 0, 0], ["Rh", "2d", 0.5, 0, 0.5], ["O", "4e", 0.1567, 0.1973, 0.4539], ["O", "4e", 0.2584, 0.7053, 0.4518], ["O", "4e", 0.3444, 0.027, 0.2522]], "relaxed_in": "r²SCAN", "starting_structure": "a calculated one from the Alexandria database"}, "values": {"plasma_frequency_eV": 1.54, "rms_fermi_velocity_1e5_m_per_s": 2.39, "resistivity_times_mean_free_path_1e-16_ohm_m2": 54.4, "lowest_plasma_frequency_eV": 1.34, "highest_plasma_frequency_eV": 1.71, "resistivity_times_mean_free_path_along_best_axis_1e-16_ohm_m2": 46.2, "resistivity_times_mean_free_path_along_worst_axis_1e-16_ohm_m2": 65.8, "spin_polarisation_of_current_percent": -100}, "ground_state": {"method": "r²SCAN", "program": "dft", "energy_above_hull_meV_per_atom": 65, "magnetic_order": "ferromagnetic"}, "notes_on_the_results": {"notes": ["The plasma frequency is 1.71 eV along b, 1.54 at 20° from the normal to the bc plane and 1.34 along [10−1], with a root mean square of 1.54.", "The resistivity times λ is 46.2 × 10⁻¹⁶ Ω m² along b, 54.6 at 14° from the normal to the bc plane and 65.8 at 14° from c, with a harmonic mean of 54.4.", "The mean plasma frequency is 0.00 eV for the majority spin and 1.54 eV for the minority spin, which add in squares. In these sums the two spins have 0.00 and 0.18 states per eV and atom. With one relaxation time, the current's spin polarisation is 100%, in favour of the minority spin.", "The remaining notes are on the crystal's structure and ground state.", "The ground state leaves out spin–orbit coupling, which is strong on Rh, and can change or remove the moments, and with them the order and any gap."]}, "run_times": {"this_property": ["r²SCAN single point with band energies, 6 runs (20 atoms, 400 k-points, spin-polarised): from 71 s (bands at 275 k-points) to 3.2 min (bands at 352 k-points) on 16 vCPUs (Intel Xeon), summing to 11 min.", "BoltzTraP2, band interpolation and Boltzmann transport, 3 runs (20 atoms, 8 bands): from 3 s (275 irreducible k-points) to 5 s (704 irreducible k-points) on 4 vCPUs (AMD EPYC), summing to 12 s.", "Together these used 3.0 vCPU-hours."]}}